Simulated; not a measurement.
{"formula": "BaPbSi2O6", "space_group": "Cmcm", "property": "orbital make-up of the electronic states", "method": {"name": "r²SCAN, with Löwdin's projections of the states", "program": "our DFT code", "known_error": "In our tests on 61 crystals, our DFT code and VASP agreed within 0.05 eV on a centre and 1 point on a share nine times in ten, but another choice of orbitals often changes a share by 10 to 60% of itself, and typically moves a centre by 0.1 eV, or by 0.3 for an early metal's d and 0.7 for a metal's p."}, "notes": ["Our DFT code projects the states on free atoms' orbitals, made orthogonal by Löwdin's method, and our own script averages over energy, so counts and shares are approximate.", "A shell's centre is the mean energy of the middle 80% of its filled states, over all its element's atoms, and its marks are the means around their 10% and 90% points. Its count includes its share of the bonds, so a formally empty shell has one too.", "What a shell has below the lowest energy that is counted, as in the 2s bands of N, O and F, is left out, so its count can be short.", "Energies are from the valence-band top, and states are counted down to −12 eV, or −17 for Ba 5p and Pb 6s. A shell may have gaps between its marks, so its centre is a mean and needn't be a level. Weight in a distant band can pull a mark far out, and the centre too.", "The shares of the highest filled and the lowest empty state are means over any states that are degenerate with them. Those within 0.3 eV can differ, since a flatter band nearby can outweigh that state.", "The rest of the states lies in shells that aren't named, such as most elements' outer s, or in no orbital, as between the atoms. Most metals' empty p shells aren't projected on, so their neighbours' counts and shares take in part of that weight.", "The empty d shell of Ba is projected on for the shares, and not for the counts.", "The d shell of Ba is wide enough to take in part of the neighbours' states, so its weight in the filled states can be too high.", "These states are calculated without spin–orbit coupling, which would split Ba 5p and Pb 6p.", "The remaining notes are on the crystal's structure and ground state.", "The gap in r²SCAN is typically 20 to 30% too narrow, by our tests.", "With spin–orbit coupling a gap in r²SCAN is usually too narrow, so it needn't be nearer the real one than the gap without."], "structure": {"cell": {"a": 5.527, "b": 15.481, "c": 7.326}, "sites": [["Ba", "4c", 0, 0.281, 0.25], ["Pb", "4c", 0, 0.5743, 0.25], ["Si", "8f", 0, 0.1043, 0.5298], ["O", "4a", 0, 0, 0], ["O", "4c", 0, 0.876, 0.25], ["O", "16h", 0.2422, 0.1476, 0.0504]], "relaxed_in": "r²SCAN", "starting_structure": "a measured one from the Crystallography Open Database"}, "values": {"filled_shells": {"Ba 5p": {"electrons_per_atom": 5.9, "centre_eV": -10.31, "lower_mark_eV": -10.4, "upper_mark_eV": -9.5}, "Pb 6s": {"electrons_per_atom": 1.7, "centre_eV": -5.05, "lower_mark_eV": -7.2, "upper_mark_eV": -0.3}, "Pb 6p": {"electrons_per_atom": 1.0, "centre_eV": -2.48, "lower_mark_eV": -4.5, "upper_mark_eV": -0.2}, "Si 3p": {"electrons_per_atom": 0.9, "centre_eV": -4.6, "lower_mark_eV": -7.9, "upper_mark_eV": -2.0}, "O 2p": {"electrons_per_atom": 5.2, "centre_eV": -2.61, "lower_mark_eV": -6.4, "upper_mark_eV": -0.7}}, "shares_within_0.3_eV_of_the_valence_band_top_percent": {"O 2p": 74, "Pb 6s": 13, "Pb 6p": 9, "Ba 5d": 2, "the rest": 2}, "shares_within_0.3_eV_of_the_conduction_band_bottom_percent": {"Pb 6p": 59, "O 2p": 10, "Ba 5d": 6, "Pb 6s": 3, "Si 3p": 3, "the rest": 19}, "shares_of_the_highest_filled_state_percent": {"O 2p": 67, "Pb 6p": 15, "Pb 6s": 14, "Ba 5d": 1, "the rest": 2}, "shares_of_the_lowest_empty_state_percent": {"Pb 6p": 56, "O 2p": 9, "Ba 5d": 7, "Pb 6s": 3, "Si 3p": 3, "the rest": 23}}, "ground_state": {"method": "r²SCAN", "program": "our DFT code", "energy_above_hull_meV_per_atom": 0, "magnetic_order": "none"}, "notes_on_the_results": {"notes": ["The highest energy at which Ba 5p holds most of the states is −10.17 eV, and the next band begins 1.20 eV above that."]}, "run_times": {"this_property": ["Our DFT code, r²SCAN single point with density of states, 2 runs (20 atoms, 100 k-points, 968-point k-mesh for the density of states): 35 to 46 s each on 16 vCPUs (AMD EPYC).", "Of these, the runs added for the analysis of the shells (methods run: r²SCAN) used 12 vCPU-minutes.", "Of these, the runs added for the analysis of the band edges (methods run: r²SCAN) used 9.3 vCPU-minutes.", "A calculation may also rest on runs that weren't added for it."]}}